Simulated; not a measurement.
{"formula": "Zn3MnFe8O16", "space_group": "P-4m2", "property": "band gap", "method": {"name": "HSE06, without phonons or spin–orbit coupling", "program": "dft", "known_error": "In our tests on 44 magnetic insulators of 3d metals, HSE06 missed the measured gap, mostly an edge of absorption, by 0.7 eV on average, and was usually too wide."}, "notes": ["The remaining notes are on the crystal's structure and ground state.", "r²SCAN+U can choose the wrong magnetic order, or give one to a crystal that really has none."], "values": {"band_gap_eV": 2.36, "gap_type": null, "least_direct_gap_eV": null, "sizes_of_the_largest_moments_within_atomic_spheres_μB": {"Fe": 4.05, "Mn": 3.95, "O": 0.29}}, "structure": {"cell": {"a": 5.987, "c": 8.477}, "sites": [["Zn", "1a", 0, 0, 0], ["Zn", "2g", 0, 0.5, 0.249], ["Mn", "1c", 0.5, 0.5, 0.5], ["Fe", "4j", 0.2494, 0, 0.3736], ["Fe", "4k", 0.249, 0.5, 0.8758], ["O", "4j", 0.2313, 0, 0.6148], ["O", "4j", 0.2692, 0, 0.1339], ["O", "4k", 0.2273, 0.5, 0.6373], ["O", "4k", 0.2705, 0.5, 0.1147]], "relaxed_in": "r²SCAN+U (U = 1.7 eV on Mn and 2.5 eV on Fe)", "starting_structure": "a calculated one from the Materials Project"}, "ground_state": {"method": "r²SCAN+U", "program": "dft", "energy_above_hull_meV_per_atom": 0, "band_gap_eV": 1.69, "magnetic_order": "antiferromagnetic"}, "notes_on_the_results": {"notes": ["Whether the gap is direct is left open, since the calculated cell, of 56 atoms, is nearly 4 copies of a smaller one, whose bands it folds together."]}, "run_times": {"this_property": ["HSE06 single point with band energies (56 atoms, 9 k-points, bands at 5 k-points, spin-polarised): 1.7 min on 32 vCPUs (AMD EPYC)."]}}